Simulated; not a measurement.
{"material": "Ta₂Ni on Cd₂SeTe(110)", "family": "metallic compounds on III–V and II–VI semiconductors", "design": {"semiconductor": "Cd2SeTe", "face": "(110)", "contact": "Ta2Ni"}, "name": "Ta₂Ni on Cd₂SeTe(110)", "semiconductor": "Cd2SeTe", "semiconductor_face": "(110)", "contact": "Ta2Ni", "contact_structure": "relaxed from COD 1524530", "contact_space_group": "I4/mcm", "spin": "none, so any magnetic order is left out", "terminating_element": null, "segregated_element": null, "method": "Periodic cells of alternating semiconductor and contact, each with two interfaces and its own orientation of the contact, which takes the strain. The learned potential PET-MAD chose each cell's endings and arrangement. Our DFT code then relaxed all but the semiconductor's middle in r²SCAN (PAW, 480 eV). A barrier joins r²SCAN's Fermi level to the bulk's HSE06 band edges through the electrostatic potential in that middle, with spin–orbit coupling in the valence edge. It and the interface energy are means of the cell's two interfaces. The interface energy is against the bulk semiconductor and the strained contact, whose strain energy is the learned potential's, at the chemical potentials given, which are in the middle of any range that is left free, and against the pure element for any added atoms. That with no reservoir has each cell at the potentials that favour it least, of those that the two crystals allow with the difference between the two mixed elements held as given. A relaxation has settled once its forces are under 0.12 eV/Å and the next step promises under 0.03 eV, or once they are under 0.35 eV/Å and two steps have gained under 0.03 eV.", "check_against_measurements": {"summary": "This method failed its comparison with measurements on such contacts. Against 47 published barriers of cleanly laid contacts on III–V crystals, nearly all pure metals and two on an antimony-covered face, it was 0.30 eV off (root mean square), and 0.19 eV too low on average. The difference between two contacts on one crystal was 0.22 eV off, which is worse than the 0.17 eV of predicting none, though the difference between two semiconductors under one metal did beat that. These compounds, the ordered alloys and interface energies are unchecked. So these values are this method's, and aren't known to be a real contact's.", "properties": {}}, "notes": ["every interface is clean and at 0 K; the search lets the outer 3 to 4 Å of each crystal mix, which for a reactive metal can take up most or all of the contact, as that may be only 11 Å thick", "the search is short and can miss the lowest arrangement, and the barriers have no image lowering or band bending", "the k-mesh is shifted to leave out the zone's centre, so states at a band's very edge aren't sampled; a negative barrier means that the Fermi level lies in the band, and its size is rough", "VASP supplied the band edges' small steps from the k-mesh to the true extrema, and the spin–orbit shift", "the two mixed elements' chemical potentials differ as the energies of formation of CdSe and CdTe do, or as nearly as the contact allows", "Cd₂SeTe is an ordered crystal, which stands for the alloy with equal parts", "a parent compound's calculated gap is 0.2 to 0.4 eV too narrow, so this crystal's is probably narrower than the real alloy's", "the comparison with measurements above has no II–VI crystal; in a separate one, electron barriers on ZnS, ZnTe and CdTe were nearly 0.4 eV too low"], "caution": "Some of these results are doubtful; see the notes after them.", "electron_barrier_eV": -0.31, "hole_barrier_eV": 1.41, "hse06_band_gap_eV": 1.1, "interface_energy_J_per_m2": 1.06, "interface_energy_with_no_reservoir_J_per_m2": 1.38, "values_are": "means over the cells", "cells_without_a_result": 0, "barrier_standard_error_eV": 0.07, "barrier_standard_error_is": "from the 0.14 eV by which such a contact's cells usually scatter", "chemical_potentials_against_the_elements_eV": {"Cd": -0.55, "Se": -0.95, "Te": -0.55, "Ta": -0.19, "Ni": -0.38}, "cells": [{"contact_face": "(001)", "contact_strains_percent": [2.9, -3.6], "area_angstrom2": 113.9, "formula": "Cd45Ni37Se26Ta60Te25", "electron_barrier_eV": -0.18, "hole_barrier_eV": 1.28, "interface_energy_J_per_m2": 1.02, "rough_electron_barriers_at_the_semiconductors_upper_and_lower_faces_from_the_field_in_its_middle_eV": [-0.38, 0.02], "k_mesh": [4, 2, 1], "largest_force_eV_per_angstrom": 0.093, "relaxation_settled": true, "thickest_mixed_layer_angstrom": 0.2, "contact_atoms": 97, "contact_atoms_over_3.6_angstrom_from_the_semiconductors": 60, "structure_from_the_learned_potential": {"lattice_angstrom": [[-9.002, 0.0, 0.0], [-4.501, -12.648, 0.0], [-0.068, -5.71, 39.319]], "species": ["Ni", "Ni", "Ni", "Ni", "Ni", "Ni", "Ta", "Ta", "Ta", "Ta", "Ta", "Ta", "Ta", "Ta", "Ta", "Ta", "Ta", "Ta", "Ni", "Ni", "Ni", "Ni", "Ni", "Ni", "Se", "Se", "Se", "Ni", "Te", "Te", "Te", "Cd", "Cd", "Cd", "Se", "Cd", "Cd", "Te", "Se", "Te", "Te", "Te", "Te", "Cd", "Cd", "Cd", "Cd", "Se", "Cd", "Se", "Cd", "Se", "Cd", "Se", "Cd", "Cd", "Te", "Cd", "Te", "Cd", "Te", "Cd", "Te", "Se", "Cd", "Se", "Cd", "Se", "Cd", "Se", "Cd", "Cd", "Te", "Cd", "Te", "Cd", "Te", "Cd", "Te", "Se", "Cd", "Se", "Cd", "Se", "Cd", "Se", "Cd", "Cd", "Te", "Cd", "Te", "Cd", "Te", "Cd", "Te", "Se", "Cd", "Se", "Cd", "Se", "Cd", "Se", "Cd", "Cd", "Cd", "Cd", "Te", "Te", "Te", "Te", "Cd", "Cd", "Cd", "Cd", "Cd", "Te", "Se", "Se", "Se", "Se", "Se", "Ni", "Ni", "Ni", "Ni", "Ni", "Ni", "Ta", "Ta", "Ta", "Ta", "Ta", "Ta", "Ta", "Ta", "Ta", "Ta", "Ta", "Ta", "Ni", "Ni", "Ni", "Ni", "Ni", "Ni", "Ta", "Ta", "Ta", "Ta", "Ta", "Ta", "Ta", "Ta", "Ta", "Ta", "Ta", "Ta", "Ni", "Ni", "Ni", "Ni", "Ni", "Ni", "Ta", "Ta", "Ta", "Ta", "Ta", "Ta", "Ta", "Ta", "Ta", "Ta", "Ta", "Ta", "Ni", "Ni", "Ni", "Ni", "Ni", "Ni", "Ta", "Ta", "Ta", "Ta", "Ta", "Ta", "Ta", "Ta", "Ta", "Ta", "Ta", "Ta"], "cartesian_positions_angstrom": [[-5.014, -3.14, -16.56], [-9.506, -11.543, -16.54], [-9.499, -7.345, -16.542], [-5.0, -7.329, -16.535], [-9.494, -3.122, -16.495], [-4.993, -11.554, -16.509], [-7.216, -10.808, -15.48], [-10.367, -9.426, -15.46], [-2.718, -6.609, -15.447], [-5.87, -5.265, -15.438], [-1.359, -1.022, -15.414], [-4.24, -1.044, -15.428], [-7.236, -2.4, -15.402], [-7.208, -8.024, -15.422], [-11.723, -12.285, -15.405], [-2.706, -3.793, -15.38], [-4.255, -9.418, -15.385], [-8.772, -5.265, -15.321], [-5.074, -3.204, -14.132], [-9.511, -7.352, -14.093], [-9.487, -11.507, -14.085], [-5.013, -7.316, -14.076], [-4.974, -11.52, -14.012], [-9.503, -3.126, -13.991], [-8.433, -9.417, -13.526], [-3.884, -5.173, -13.481], [-8.596, -1.028, -13.378], [-7.263, -6.64, -13.256], [-7.264, -12.35, -13.075], [-7.261, -4.134, -13.04], [-11.761, -10.621, -13.021], [-5.815, -1.023, -12.788], [-2.862, -2.471, -12.685], [-2.782, -7.784, -12.637], [-5.489, -7.599, -11.792], [-10.158, -4.33, -11.705], [-5.737, -10.18, -11.697], [-9.305, -6.958, -11.538], [-4.662, -2.107, -10.752], [-11.14, -10.955, -9.279], [-6.951, -4.582, -9.201], [-6.636, -11.116, -9.15], [-2.35, -4.69, -9.053], [-4.487, -0.127, -9.025], [-4.746, -6.138, -8.707], [-9.055, -6.166, -8.399], [-13.271, -12.382, -8.328], [-8.988, -8.055, -6.633], [-11.238, -9.525, -6.876], [-4.474, -7.931, -6.781], [-6.687, -9.442, -6.826], [-4.532, -1.54, -6.722], [-6.684, -3.139, -6.823], [-8.996, -1.684, -6.649], [-2.346, -3.034, -6.762], [-9.002, -6.435, -4.5], [-11.252, -11.068, -4.5], [-4.501, -6.435, -4.5], [-6.751, -11.068, -4.5], [-4.501, -0.111, -4.5], [-6.751, -4.744, -4.5], [-9.002, -0.111, -4.5], [-2.25, -4.744, -4.5], [-9.002, -7.905, -2.25], [-11.252, -9.375, -2.25], [-4.501, -7.905, -2.25], [-6.751, -9.375, -2.25], [-4.501, -1.581, -2.25], [-6.751, -3.051, -2.25], [-9.002, -1.581, -2.25], [-2.25, -3.051, -2.25], [-9.002, -6.435, 0.0], [-11.252, -11.068, 0.0], [-4.501, -6.435, 0.0], [-6.751, -11.068, 0.0], [-4.501, -0.111, 0.0], [-6.751, -4.744, 0.0], [-9.002, -0.111, 0.0], [-2.25, -4.744, 0.0], [-9.002, -7.905, 2.25], [-11.252, -9.375, 2.25], [-4.501, -7.905, 2.25], [-6.751, -9.375, 2.25], [-4.501, -1.581, 2.25], [-6.751, -3.051, 2.25], [-9.002, -1.581, 2.25], [-2.25, -3.051, 2.25], [-9.002, -6.435, 4.5], [-11.252, -11.068, 4.5], [-4.501, -6.435, 4.5], [-6.751, -11.068, 4.5], [-4.501, -0.111, 4.5], [-6.751, -4.744, 4.5], [-9.002, -0.111, 4.5], [-2.25, -4.744, 4.5], [-9.048, -8.002, 6.723], [-11.288, -9.553, 6.893], [-4.462, -7.929, 6.772], [-6.73, -9.407, 6.801], [-4.46, -1.733, 6.601], [-6.875, -2.93, 6.676], [-9.03, -1.43, 6.834], [-2.099, -3.051, 6.705], [-8.888, -12.448, 8.307], [-9.055, -6.067, 8.434], [-4.372, -5.954, 8.476], [-11.343, -11.455, 9.009], [-6.756, -4.599, 9.004], [-6.722, -10.986, 9.155], [-2.164, -4.445, 9.16], [-0.364, -0.599, 9.546], [-1.238, -2.472, 11.453], [-10.212, -10.912, 11.552], [-7.393, -3.963, 11.652], [-7.405, -10.155, 11.831], [-4.184, -10.732, 12.05], [-8.908, -6.849, 12.211], [-5.8, -6.721, 12.244], [-4.064, -2.432, 12.236], [-7.243, -1.238, 12.261], [-2.817, -5.572, 12.365], [-4.962, -4.572, 12.954], [-0.463, -0.362, 12.937], [-9.634, -4.652, 12.962], [-5.117, -0.443, 13.023], [-9.551, -8.916, 13.071], [-5.218, -8.804, 13.069], [-2.783, -1.014, 14.183], [-8.83, -2.546, 14.224], [-7.325, -5.334, 14.227], [-7.359, -8.1, 14.266], [-11.801, -9.491, 14.296], [-8.824, -10.979, 14.322], [-5.927, -2.56, 14.33], [-10.414, -6.766, 14.356], [-2.775, -3.814, 14.327], [-4.25, -6.736, 14.368], [-11.787, -12.251, 14.354], [-5.942, -10.943, 14.385], [-0.561, -0.401, 15.41], [-5.066, -4.62, 15.434], [-9.577, -4.63, 15.433], [-5.08, -0.424, 15.457], [-5.09, -8.824, 15.474], [-9.58, -8.843, 15.489], [-8.725, -6.724, 16.691], [-4.216, -2.501, 16.68], [-4.238, -10.929, 16.694], [-7.337, -3.88, 16.665], [-7.332, -12.309, 16.689], [-11.833, -8.075, 16.734], [-1.407, -2.493, 16.67], [-10.434, -10.938, 16.722], [-5.942, -6.717, 16.695], [-2.82, -5.354, 16.707], [-7.336, -1.169, 16.673], [-7.336, -9.587, 16.708], [-9.576, -4.615, 17.891], [-5.08, -0.407, 17.895], [-5.087, -8.829, 17.907], [-9.579, -8.829, 17.918], [-5.081, -4.61, 17.889], [-0.576, -0.394, 17.883], [-8.743, -10.941, 19.122], [-4.24, -6.719, 19.114], [-8.74, -2.506, 19.099], [-7.334, -8.073, 19.122], [-2.822, -3.855, 19.106], [-11.83, -12.296, 19.102], [-10.417, -6.719, 19.122], [-5.926, -2.508, 19.102], [-5.925, -10.936, 19.115], [-11.829, -9.589, 19.124], [-7.33, -5.369, 19.11], [-2.821, -1.154, 19.103], [-9.578, -8.83, 20.347], [-5.082, -4.613, 20.322], [-0.576, -0.393, 20.322], [-5.084, -0.399, 20.324], [-5.084, -8.832, 20.33], [-9.574, -4.616, 20.332], [-4.224, -2.505, 21.507], [-4.217, -10.934, 21.525], [-8.732, -6.722, 21.549], [-7.339, -12.285, 21.515], [-11.829, -8.073, 21.532], [-7.335, -3.862, 21.532], [-10.42, -10.933, 21.546], [-5.933, -6.72, 21.53], [-1.413, -2.502, 21.516], [-7.334, -1.16, 21.517], [-7.339, -9.593, 21.544], [-2.825, -5.377, 21.525]]}, "structure_relaxed_in_r2scan": {"lattice_angstrom": [[-9.002, 0.0, 0.0], [-4.501, -12.648, 0.0], [-0.064, -5.707, 39.352]], "species": ["Ni", "Ni", "Ni", "Ni", "Ni", "Ni", "Ta", "Ta", "Ta", "Ta", "Ta", "Ta", "Ta", "Ta", "Ta", "Ta", "Ta", "Ta", "Ni", "Ni", "Ni", "Ni", "Ni", "Ni", "Se", "Se", "Se", "Ni", "Te", "Te", "Te", "Cd", "Cd", "Cd", "Se", "Cd", "Cd", "Te", "Se", "Te", "Te", "Te", "Te", "Cd", "Cd", "Cd", "Cd", "Se", "Cd", "Se", "Cd", "Se", "Cd", "Se", "Cd", "Cd", "Te", "Cd", "Te", "Cd", "Te", "Cd", "Te", "Se", "Cd", "Se", "Cd", "Se", "Cd", "Se", "Cd", "Cd", "Te", "Cd", "Te", "Cd", "Te", "Cd", "Te", "Se", "Cd", "Se", "Cd", "Se", "Cd", "Se", "Cd", "Cd", "Te", "Cd", "Te", "Cd", "Te", "Cd", "Te", "Se", "Cd", "Se", "Cd", "Se", "Cd", "Se", "Cd", "Cd", "Cd", "Cd", "Te", "Te", "Te", "Te", "Cd", "Cd", "Cd", "Cd", "Cd", "Te", "Se", "Se", "Se", "Se", "Se", "Ni", "Ni", "Ni", "Ni", "Ni", "Ni", "Ta", "Ta", "Ta", "Ta", "Ta", "Ta", "Ta", "Ta", "Ta", "Ta", "Ta", "Ta", "Ni", "Ni", "Ni", "Ni", "Ni", "Ni", "Ta", "Ta", "Ta", "Ta", "Ta", "Ta", "Ta", "Ta", "Ta", "Ta", "Ta", "Ta", "Ni", "Ni", "Ni", "Ni", "Ni", "Ni", "Ta", "Ta", "Ta", "Ta", "Ta", "Ta", "Ta", "Ta", "Ta", "Ta", "Ta", "Ta", "Ni", "Ni", "Ni", "Ni", "Ni", "Ni", "Ta", "Ta", "Ta", "Ta", "Ta", "Ta", "Ta", "Ta", "Ta", "Ta", "Ta", "Ta"], "cartesian_positions_angstrom": [[-5.013, -3.144, -16.609], [-9.504, -11.557, -16.582], [-9.517, -7.344, -16.577], [-5.002, -7.338, -16.59], [-9.495, -3.129, -16.546], [-5.002, -11.565, -16.554], [-7.242, -10.829, -15.468], [-10.365, -9.44, -15.453], [-2.746, -6.595, -15.459], [-5.865, -5.288, -15.43], [-1.351, -1.022, -15.403], [-4.224, -1.054, -15.445], [-7.254, -2.399, -15.392], [-7.232, -8.05, -15.46], [-11.751, -12.293, -15.381], [-2.708, -3.803, -15.383], [-4.242, -9.434, -15.406], [-8.762, -5.272, -15.339], [-5.053, -3.198, -14.191], [-9.517, -7.346, -14.113], [-9.48, -11.512, -14.124], [-5.016, -7.353, -14.12], [-4.982, -11.527, -14.032], [-9.492, -3.155, -14.039], [-8.428, -9.404, -13.53], [-3.904, -5.177, -13.493], [-8.594, -1.045, -13.375], [-7.246, -6.627, -13.309], [-7.261, -12.348, -13.053], [-7.228, -4.116, -13.046], [-11.756, -10.652, -13.008], [-5.765, -1.051, -12.807], [-2.893, -2.486, -12.69], [-2.769, -7.799, -12.71], [-5.482, -7.573, -11.811], [-10.144, -4.34, -11.762], [-5.734, -10.144, -11.786], [-9.262, -6.948, -11.56], [-4.684, -2.092, -10.687], [-11.144, -10.948, -9.235], [-6.946, -4.6, -9.172], [-6.646, -11.095, -9.169], [-2.351, -4.69, -9.03], [-4.482, -0.113, -9.012], [-4.729, -6.124, -8.66], [-9.07, -6.171, -8.394], [-13.299, -12.371, -8.34], [-8.984, -8.056, -6.615], [-11.243, -9.5, -6.865], [-4.479, -7.938, -6.746], [-6.691, -9.447, -6.85], [-4.535, -1.538, -6.696], [-6.686, -3.122, -6.83], [-8.998, -1.676, -6.646], [-2.348, -3.021, -6.77], [-9.002, -6.435, -4.5], [-11.252, -11.068, -4.5], [-4.501, -6.435, -4.5], [-6.751, -11.068, -4.5], [-4.501, -0.111, -4.5], [-6.751, -4.744, -4.5], [-9.002, -0.111, -4.5], [-2.25, -4.744, -4.5], [-9.002, -7.905, -2.25], [-11.252, -9.375, -2.25], [-4.501, -7.905, -2.25], [-6.751, -9.375, -2.25], [-4.501, -1.581, -2.25], [-6.751, -3.051, -2.25], [-9.002, -1.581, -2.25], [-2.25, -3.051, -2.25], [-9.002, -6.435, 0.0], [-11.252, -11.068, 0.0], [-4.501, -6.435, 0.0], [-6.751, -11.068, 0.0], [-4.501, -0.111, 0.0], [-6.751, -4.744, 0.0], [-9.002, -0.111, 0.0], [-2.25, -4.744, 0.0], [-9.002, -7.905, 2.25], [-11.252, -9.375, 2.25], [-4.501, -7.905, 2.25], [-6.751, -9.375, 2.25], [-4.501, -1.581, 2.25], [-6.751, -3.051, 2.25], [-9.002, -1.581, 2.25], [-2.25, -3.051, 2.25], [-9.002, -6.435, 4.5], [-11.252, -11.068, 4.5], [-4.501, -6.435, 4.5], [-6.751, -11.068, 4.5], [-4.501, -0.111, 4.5], [-6.751, -4.744, 4.5], [-9.002, -0.111, 4.5], [-2.25, -4.744, 4.5], [-9.04, -7.996, 6.702], [-11.268, -9.549, 6.907], [-4.46, -7.95, 6.731], [-6.73, -9.403, 6.805], [-4.455, -1.734, 6.587], [-6.883, -2.914, 6.682], [-9.028, -1.413, 6.816], [-2.083, -3.037, 6.712], [-8.906, -12.43, 8.286], [-9.044, -6.079, 8.444], [-4.391, -5.974, 8.43], [-11.345, -11.424, 9.01], [-6.752, -4.602, 8.981], [-6.75, -10.958, 9.15], [-2.182, -4.481, 9.118], [-0.403, -0.574, 9.591], [-1.215, -2.517, 11.491], [-10.193, -10.894, 11.609], [-7.41, -3.951, 11.655], [-7.404, -10.115, 11.85], [-4.209, -10.766, 12.036], [-8.896, -6.878, 12.188], [-5.815, -6.771, 12.223], [-4.053, -2.404, 12.208], [-7.229, -1.224, 12.243], [-2.81, -5.584, 12.368], [-4.972, -4.582, 12.969], [-0.48, -0.383, 12.967], [-9.618, -4.665, 12.996], [-5.096, -0.44, 13.062], [-9.547, -8.904, 13.113], [-5.189, -8.82, 13.104], [-2.792, -0.998, 14.153], [-8.794, -2.549, 14.239], [-7.317, -5.332, 14.187], [-7.338, -8.076, 14.271], [-11.816, -9.522, 14.266], [-8.792, -10.973, 14.34], [-5.897, -2.552, 14.296], [-10.409, -6.763, 14.346], [-2.798, -3.802, 14.325], [-4.267, -6.738, 14.348], [-11.806, -12.26, 14.333], [-5.924, -10.941, 14.376], [-0.561, -0.409, 15.453], [-5.071, -4.633, 15.478], [-9.568, -4.638, 15.47], [-5.078, -0.415, 15.491], [-5.076, -8.827, 15.515], [-9.592, -8.839, 15.529], [-8.736, -6.733, 16.688], [-4.239, -2.497, 16.669], [-4.249, -10.938, 16.688], [-7.33, -3.894, 16.661], [-7.321, -12.313, 16.686], [-11.842, -8.08, 16.724], [-1.399, -2.5, 16.659], [-10.429, -10.944, 16.712], [-5.928, -6.731, 16.692], [-2.822, -5.339, 16.694], [-7.322, -1.167, 16.662], [-7.332, -9.571, 16.706], [-9.576, -4.613, 17.902], [-5.077, -0.405, 17.905], [-5.083, -8.827, 17.919], [-9.586, -8.829, 17.929], [-5.077, -4.611, 17.9], [-0.576, -0.4, 17.89], [-8.756, -10.935, 19.127], [-4.254, -6.71, 19.127], [-8.749, -2.505, 19.106], [-7.336, -8.074, 19.131], [-2.823, -3.855, 19.123], [-11.826, -12.302, 19.106], [-10.409, -6.715, 19.125], [-5.909, -2.512, 19.106], [-5.906, -10.939, 19.119], [-11.834, -9.593, 19.128], [-7.331, -5.372, 19.114], [-2.832, -1.161, 19.101], [-9.583, -8.826, 20.355], [-5.087, -4.61, 20.339], [-0.577, -0.39, 20.327], [-5.091, -0.399, 20.334], [-5.083, -8.834, 20.333], [-9.573, -4.618, 20.345], [-4.25, -2.502, 21.542], [-4.239, -10.93, 21.546], [-8.754, -6.726, 21.581], [-7.335, -12.282, 21.513], [-11.822, -8.085, 21.542], [-7.334, -3.879, 21.564], [-10.408, -10.932, 21.564], [-5.923, -6.727, 21.552], [-1.403, -2.512, 21.539], [-7.333, -1.163, 21.518], [-7.336, -9.582, 21.558], [-2.826, -5.374, 21.53]]}}, {"contact_face": "(211)", "contact_strains_percent": [-0.3, -1.4], "area_angstrom2": 113.9, "formula": "Cd43Ni37Se25Ta72Te23", "electron_barrier_eV": -0.42, "hole_barrier_eV": 1.52, "interface_energy_J_per_m2": 1.12, "k_mesh": [4, 2, 1], "largest_force_eV_per_angstrom": 0.049, "relaxation_settled": true, "thickest_mixed_layer_angstrom": 0.0, "contact_atoms": 109, "contact_atoms_over_3.6_angstrom_from_the_semiconductors": 72, "structure_from_the_learned_potential": {"lattice_angstrom": [[-4.501, 6.324, 0.0], [-13.502, -6.324, 0.0], [-4.598, 1.815, 40.559]], "species": ["Ta", "Ta", "Ta", "Ta", "Ta", "Ta", "Ta", "Ta", "Ta", "Ni", "Ni", "Ni", "Ni", "Ni", "Ni", "Ta", "Ta", "Ta", "Ta", "Ta", "Ta", "Ta", "Ta", "Ta", "Ta", "Ta", "Ta", "Ni", "Ni", "Ni", "Se", "Se", "Se", "Se", "Cd", "Cd", "Se", "Cd", "Te", "Te", "Te", "Te", "Cd", "Cd", "Cd", "Cd", "Se", "Cd", "Se", "Cd", "Se", "Cd", "Se", "Cd", "Cd", "Te", "Cd", "Te", "Cd", "Te", "Cd", "Te", "Se", "Cd", "Se", "Cd", "Se", "Cd", "Se", "Cd", "Cd", "Te", "Cd", "Te", "Cd", "Te", "Cd", "Te", "Se", "Cd", "Se", "Cd", "Se", "Cd", "Se", "Cd", "Cd", "Te", "Cd", "Te", "Cd", "Te", "Cd", "Te", "Se", "Cd", "Se", "Cd", "Se", "Cd", "Se", "Cd", "Cd", "Cd", "Cd", "Cd", "Te", "Te", "Te", "Te", "Se", "Cd", "Cd", "Cd", "Te", "Te", "Cd", "Te", "Se", "Se", "Se", "Ni", "Ni", "Ni", "Ni", "Ta", "Ta", "Ta", "Ta", "Ta", "Ta", "Ta", "Ta", "Ta", "Ta", "Ta", "Ta", "Ni", "Ni", "Ni", "Ni", "Ni", "Ni", "Ta", "Ta", "Ta", "Ta", "Ta", "Ta", "Ta", "Ta", "Ta", "Ta", "Ta", "Ta", "Ni", "Ni", "Ni", "Ni", "Ni", "Ni", "Ta", "Ta", "Ta", "Ta", "Ta", "Ta", "Ta", "Ta", "Ta", "Ta", "Ta", "Ta", "Ni", "Ni", "Ni", "Ni", "Ni", "Ni", "Ta", "Ta", "Ta", "Ta", "Ta", "Ta", "Ta", "Ta", "Ta", "Ta", "Ta", "Ta", "Ni", "Ni", "Ni", "Ni", "Ni", "Ni", "Ta", "Ta", "Ta"], "cartesian_positions_angstrom": [[-3.888, 0.503, -16.25], [-8.401, -1.577, -16.213], [-12.905, -3.695, -16.217], [-8.36, 3.928, -16.173], [-17.352, -0.297, -16.164], [-12.874, 1.836, -16.133], [-5.189, 3.258, -15.804], [-14.209, -0.981, -15.771], [-9.706, 1.172, -15.748], [-1.436, 1.157, -15.624], [-5.942, -0.942, -15.608], [-10.482, -3.013, -15.573], [-5.652, 1.144, -14.335], [-10.223, -0.916, -14.259], [-14.616, -3.136, -14.281], [-15.36, 1.095, -14.327], [-6.398, 5.29, -14.25], [-10.889, 3.182, -14.188], [-7.679, 2.561, -13.94], [-16.664, -1.658, -13.901], [-3.15, 1.7, -13.841], [-12.341, 0.498, -13.784], [-7.641, -0.362, -13.805], [-12.218, -2.548, -13.657], [-13.493, -5.292, -13.578], [-4.507, -1.04, -13.58], [-9.069, -3.027, -13.544], [-14.362, -1.012, -13.1], [-5.264, 3.192, -13.114], [-9.742, 1.096, -13.018], [-4.929, 1.021, -12.042], [-9.207, 3.232, -11.958], [-4.898, 5.258, -11.961], [-9.112, -0.921, -11.769], [-14.982, -3.275, -11.693], [-10.929, -4.508, -11.648], [-12.669, -1.025, -11.499], [-11.915, 2.207, -11.426], [-2.219, 1.752, -9.192], [-6.857, 1.934, -9.242], [-11.198, -4.992, -8.961], [-11.248, 1.589, -8.846], [-13.358, -0.23, -8.816], [-8.873, 0.06, -8.982], [-0.129, -0.021, -8.74], [-4.67, 0.469, -8.528], [-13.45, -1.722, -6.682], [-15.754, -3.085, -6.759], [-9.012, -1.529, -6.835], [-11.159, -3.115, -6.779], [-4.523, -1.489, -6.78], [-6.771, -2.945, -6.656], [-4.553, 4.655, -6.717], [-6.859, 3.195, -6.778], [-13.502, -0.111, -4.5], [-2.25, 1.58, -4.5], [-9.002, -0.111, -4.5], [-11.252, -4.744, -4.5], [-4.501, -0.111, -4.5], [-11.252, 1.58, -4.5], [-4.501, 6.213, -4.5], [-6.751, 1.58, -4.5], [-13.502, -1.581, -2.25], [-15.753, -3.051, -2.25], [-9.002, -1.581, -2.25], [-11.252, -3.051, -2.25], [-4.501, -1.581, -2.25], [-6.751, -3.051, -2.25], [-4.501, 4.744, -2.25], [-6.751, 3.273, -2.25], [-13.502, -0.111, 0.0], [-2.25, 1.58, 0.0], [-9.002, -0.111, 0.0], [-11.252, -4.744, 0.0], [-4.501, -0.111, 0.0], [-11.252, 1.58, 0.0], [-4.501, 6.213, 0.0], [-6.751, 1.58, 0.0], [-13.502, -1.581, 2.25], [-15.753, -3.051, 2.25], [-9.002, -1.581, 2.25], [-11.252, -3.051, 2.25], [-4.501, -1.581, 2.25], [-6.751, -3.051, 2.25], [-4.501, 4.744, 2.25], [-6.751, 3.273, 2.25], [-13.502, -0.111, 4.5], [-2.25, 1.58, 4.5], [-9.002, -0.111, 4.5], [-11.252, -4.744, 4.5], [-4.501, -0.111, 4.5], [-11.252, 1.58, 4.5], [-4.501, 6.213, 4.5], [-6.751, 1.58, 4.5], [-13.544, -1.572, 6.734], [-15.746, -3.185, 6.846], [-9.008, -1.755, 6.662], [-11.37, -3.125, 6.834], [-4.485, -1.568, 6.777], [-6.672, -3.081, 6.794], [-4.465, 4.634, 6.579], [-6.717, 3.243, 6.802], [-4.392, 0.463, 8.461], [-8.859, 0.205, 8.318], [-13.633, 0.313, 8.538], [-0.141, -0.163, 8.72], [-2.091, 1.711, 9.216], [-6.772, 1.732, 9.211], [-11.424, -4.652, 9.244], [-11.184, 1.489, 9.223], [-4.239, 4.234, 10.433], [-6.217, 3.287, 11.933], [-10.755, 0.98, 11.983], [-12.221, -4.581, 12.069], [-2.818, 0.163, 12.572], [-7.382, -0.054, 12.592], [-17.367, -0.934, 12.654], [-13.661, 1.271, 12.682], [-11.419, -1.812, 12.818], [-14.49, -2.943, 12.833], [-9.214, 3.388, 12.956], [-5.113, 1.111, 13.056], [-13.564, -1.013, 13.919], [-9.146, 1.187, 14.0], [-4.714, 3.264, 14.138], [-14.373, -5.135, 14.43], [-5.396, -0.958, 14.524], [-9.884, -3.038, 14.55], [-11.226, 2.645, 14.706], [-15.722, 0.534, 14.715], [-6.694, 4.731, 14.74], [-6.691, 1.79, 14.843], [-11.093, -0.238, 14.869], [-15.783, -2.382, 14.925], [-12.566, -3.057, 15.123], [-3.552, 1.178, 15.233], [-8.088, -0.979, 15.229], [-13.235, 1.082, 15.258], [-4.31, 5.366, 15.286], [-8.724, 3.232, 15.294], [-12.949, -5.227, 16.531], [-3.937, -1.015, 16.552], [-8.446, -3.156, 16.572], [-13.707, -1.014, 16.728], [-9.201, 1.112, 16.759], [-4.711, 3.226, 16.803], [-15.048, -3.794, 17.102], [-6.056, 0.412, 17.121], [-10.555, -1.69, 17.114], [-6.005, -2.488, 17.177], [-10.512, -4.6, 17.181], [-1.501, -0.351, 17.197], [-16.355, -1.021, 17.539], [-7.358, 3.17, 17.526], [-11.86, 1.056, 17.51], [-12.605, -3.15, 17.729], [-3.607, 1.064, 17.775], [-8.11, -1.056, 17.776], [-12.276, -1.075, 18.949], [-3.262, 3.146, 18.968], [-7.771, 1.026, 18.962], [-13.017, -5.293, 19.169], [-4.017, -1.088, 19.173], [-8.523, -3.206, 19.178], [-14.362, 0.347, 19.496], [-5.355, 4.568, 19.502], [-9.863, 2.448, 19.491], [-14.326, -2.532, 19.597], [-5.333, 1.683, 19.609], [-9.84, -0.43, 19.61], [-11.172, -3.216, 19.936], [-2.159, 1.004, 19.938], [-6.661, -1.115, 19.937], [-11.93, 0.996, 20.156], [-16.42, -1.101, 20.166], [-7.424, 3.106, 20.154], [-7.085, -3.258, 21.362], [-11.583, -5.356, 21.384], [-2.576, -1.145, 21.36], [-12.348, -1.151, 21.593], [-3.342, 3.074, 21.578], [-7.841, 0.953, 21.577], [-9.182, -1.837, 21.919], [-13.664, -3.932, 21.913], [-4.665, 0.273, 21.909], [-13.653, 1.616, 22.037], [-4.64, 5.836, 22.033], [-9.144, 3.719, 22.015], [-10.491, 0.932, 22.34], [-14.996, -1.152, 22.364], [-5.982, 3.044, 22.332], [-6.733, -1.186, 22.553], [-11.241, -3.286, 22.587], [-2.228, 0.933, 22.552], [-6.391, 0.892, 23.74], [-10.911, -1.21, 23.774], [-15.4, -3.307, 23.729], [-7.14, -3.326, 23.993], [-11.661, -5.409, 24.066], [-2.632, -1.216, 23.987]]}, "structure_relaxed_in_r2scan": {"lattice_angstrom": [[-4.501, 6.324, 0.0], [-13.502, -6.324, 0.0], [-4.609, 1.747, 40.595]], "species": ["Ta", "Ta", "Ta", "Ta", "Ta", "Ta", "Ta", "Ta", "Ta", "Ni", "Ni", "Ni", "Ni", "Ni", "Ni", "Ta", "Ta", "Ta", "Ta", "Ta", "Ta", "Ta", "Ta", "Ta", "Ta", "Ta", "Ta", "Ni", "Ni", "Ni", "Se", "Se", "Se", "Se", "Cd", "Cd", "Se", "Cd", "Te", "Te", "Te", "Te", "Cd", "Cd", "Cd", "Cd", "Se", "Cd", "Se", "Cd", "Se", "Cd", "Se", "Cd", "Cd", "Te", "Cd", "Te", "Cd", "Te", "Cd", "Te", "Se", "Cd", "Se", "Cd", "Se", "Cd", "Se", "Cd", "Cd", "Te", "Cd", "Te", "Cd", "Te", "Cd", "Te", "Se", "Cd", "Se", "Cd", "Se", "Cd", "Se", "Cd", "Cd", "Te", "Cd", "Te", "Cd", "Te", "Cd", "Te", "Se", "Cd", "Se", "Cd", "Se", "Cd", "Se", "Cd", "Cd", "Cd", "Cd", "Cd", "Te", "Te", "Te", "Te", "Se", "Cd", "Cd", "Cd", "Te", "Te", "Cd", "Te", "Se", "Se", "Se", "Ni", "Ni", "Ni", "Ni", "Ta", "Ta", "Ta", "Ta", "Ta", "Ta", "Ta", "Ta", "Ta", "Ta", "Ta", "Ta", "Ni", "Ni", "Ni", "Ni", "Ni", "Ni", "Ta", "Ta", "Ta", "Ta", "Ta", "Ta", "Ta", "Ta", "Ta", "Ta", "Ta", "Ta", "Ni", "Ni", "Ni", "Ni", "Ni", "Ni", "Ta", "Ta", "Ta", "Ta", "Ta", "Ta", "Ta", "Ta", "Ta", "Ta", "Ta", "Ta", "Ni", "Ni", "Ni", "Ni", "Ni", "Ni", "Ta", "Ta", "Ta", "Ta", "Ta", "Ta", "Ta", "Ta", "Ta", "Ta", "Ta", "Ta", "Ni", "Ni", "Ni", "Ni", "Ni", "Ni", "Ta", "Ta", "Ta"], "cartesian_positions_angstrom": [[-3.885, 0.489, -16.257], [-8.421, -1.571, -16.2], [-12.903, -3.693, -16.206], [-8.349, 3.917, -16.133], [-17.359, -0.283, -16.126], [-12.864, 1.853, -16.09], [-5.183, 3.27, -15.785], [-14.194, -0.986, -15.771], [-9.705, 1.19, -15.715], [-1.45, 1.152, -15.633], [-5.949, -0.944, -15.61], [-10.496, -2.998, -15.59], [-5.636, 1.138, -14.382], [-10.236, -0.914, -14.253], [-14.641, -3.137, -14.318], [-15.366, 1.102, -14.345], [-6.373, 5.291, -14.219], [-10.891, 3.197, -14.151], [-7.642, 2.554, -13.878], [-16.656, -1.659, -13.837], [-3.156, 1.686, -13.832], [-12.36, 0.548, -13.664], [-7.618, -0.377, -13.767], [-12.226, -2.546, -13.633], [-13.469, -5.277, -13.577], [-4.483, -1.062, -13.567], [-9.082, -3.043, -13.542], [-14.375, -1.006, -13.124], [-5.216, 3.176, -13.09], [-9.747, 1.087, -13.039], [-5.099, 0.95, -12.057], [-9.227, 3.236, -11.929], [-4.931, 5.276, -11.926], [-9.114, -0.956, -11.727], [-14.87, -3.288, -11.715], [-10.989, -4.543, -11.651], [-12.672, -1.031, -11.488], [-11.938, 2.266, -11.37], [-2.224, 1.748, -9.218], [-6.84, 1.934, -9.215], [-11.204, -5.024, -8.939], [-11.215, 1.57, -8.798], [-13.343, -0.235, -8.826], [-8.851, 0.009, -9.087], [-0.148, -0.083, -8.85], [-4.65, 0.475, -8.506], [-13.442, -1.732, -6.661], [-15.749, -3.096, -6.804], [-9.014, -1.513, -6.822], [-11.146, -3.12, -6.81], [-4.52, -1.495, -6.757], [-6.787, -2.933, -6.672], [-4.54, 4.672, -6.715], [-6.84, 3.22, -6.78], [-13.502, -0.111, -4.5], [-2.25, 1.58, -4.5], [-9.002, -0.111, -4.5], [-11.252, -4.744, -4.5], [-4.501, -0.111, -4.5], [-11.252, 1.58, -4.5], [-4.501, 6.213, -4.5], [-6.751, 1.58, -4.5], [-13.502, -1.581, -2.25], [-15.753, -3.051, -2.25], [-9.002, -1.581, -2.25], [-11.252, -3.051, -2.25], [-4.501, -1.581, -2.25], [-6.751, -3.051, -2.25], [-4.501, 4.744, -2.25], [-6.751, 3.273, -2.25], [-13.502, -0.111, 0.0], [-2.25, 1.58, 0.0], [-9.002, -0.111, 0.0], [-11.252, -4.744, 0.0], [-4.501, -0.111, 0.0], [-11.252, 1.58, 0.0], [-4.501, 6.213, 0.0], [-6.751, 1.58, 0.0], [-13.502, -1.581, 2.25], [-15.753, -3.051, 2.25], [-9.002, -1.581, 2.25], [-11.252, -3.051, 2.25], [-4.501, -1.581, 2.25], [-6.751, -3.051, 2.25], [-4.501, 4.744, 2.25], [-6.751, 3.273, 2.25], [-13.502, -0.111, 4.5], [-2.25, 1.58, 4.5], [-9.002, -0.111, 4.5], [-11.252, -4.744, 4.5], [-4.501, -0.111, 4.5], [-11.252, 1.58, 4.5], [-4.501, 6.213, 4.5], [-6.751, 1.58, 4.5], [-13.522, -1.594, 6.706], [-15.747, -3.162, 6.851], [-9.0, -1.761, 6.627], [-11.348, -3.154, 6.865], [-4.473, -1.575, 6.748], [-6.662, -3.082, 6.813], [-4.455, 4.657, 6.575], [-6.696, 3.257, 6.813], [-4.406, 0.445, 8.463], [-8.88, 0.197, 8.292], [-13.608, 0.28, 8.523], [-0.106, -0.13, 8.748], [-2.106, 1.708, 9.19], [-6.785, 1.718, 9.172], [-11.362, -4.646, 9.257], [-11.18, 1.511, 9.191], [-4.237, 4.25, 10.415], [-6.172, 3.346, 11.972], [-10.634, 0.963, 11.983], [-12.191, -4.549, 12.172], [-2.874, 0.173, 12.58], [-7.38, -0.066, 12.584], [-17.314, -0.929, 12.672], [-13.516, 1.387, 12.729], [-11.436, -1.783, 12.761], [-14.486, -2.915, 12.819], [-9.169, 3.38, 12.944], [-5.151, 1.155, 13.052], [-13.604, -0.948, 13.964], [-9.114, 1.212, 14.04], [-4.686, 3.312, 14.182], [-14.389, -5.121, 14.453], [-5.386, -0.947, 14.492], [-9.909, -2.972, 14.519], [-11.276, 2.694, 14.671], [-15.738, 0.581, 14.744], [-6.679, 4.775, 14.733], [-6.695, 1.844, 14.828], [-11.134, -0.202, 14.833], [-15.803, -2.357, 14.91], [-12.598, -3.043, 15.085], [-3.572, 1.163, 15.228], [-8.101, -0.968, 15.221], [-13.268, 1.11, 15.294], [-4.295, 5.404, 15.319], [-8.724, 3.253, 15.306], [-12.944, -5.211, 16.568], [-3.936, -1.01, 16.572], [-8.463, -3.134, 16.591], [-13.702, -1.002, 16.713], [-9.222, 1.137, 16.732], [-4.704, 3.239, 16.804], [-15.054, -3.793, 17.091], [-6.065, 0.408, 17.083], [-10.594, -1.672, 17.098], [-6.01, -2.466, 17.182], [-10.505, -4.578, 17.21], [-1.497, -0.346, 17.217], [-16.337, -1.022, 17.558], [-7.352, 3.17, 17.542], [-11.862, 1.078, 17.513], [-12.614, -3.147, 17.739], [-3.61, 1.065, 17.779], [-8.13, -1.053, 17.775], [-12.286, -1.083, 18.973], [-3.264, 3.124, 18.983], [-7.787, 1.013, 18.962], [-13.021, -5.303, 19.203], [-4.017, -1.095, 19.197], [-8.532, -3.206, 19.209], [-14.367, 0.339, 19.522], [-5.359, 4.551, 19.522], [-9.87, 2.442, 19.51], [-14.326, -2.563, 19.626], [-5.345, 1.657, 19.625], [-9.843, -0.448, 19.626], [-11.188, -3.226, 19.972], [-2.165, 0.975, 19.974], [-6.678, -1.133, 19.957], [-11.939, 0.984, 20.173], [-16.422, -1.123, 20.18], [-7.433, 3.088, 20.172], [-7.09, -3.29, 21.396], [-11.588, -5.392, 21.416], [-2.584, -1.187, 21.401], [-12.345, -1.171, 21.623], [-3.34, 3.042, 21.597], [-7.846, 0.918, 21.592], [-9.191, -1.862, 21.943], [-13.666, -3.975, 21.955], [-4.672, 0.239, 21.941], [-13.664, 1.58, 22.077], [-4.645, 5.781, 22.073], [-9.156, 3.674, 22.053], [-10.498, 0.892, 22.366], [-15.0, -1.196, 22.38], [-5.993, 2.989, 22.35], [-6.738, -1.226, 22.591], [-11.247, -3.315, 22.629], [-2.231, 0.894, 22.598], [-6.401, 0.829, 23.785], [-10.92, -1.256, 23.828], [-15.403, -3.363, 23.769], [-7.164, -3.384, 24.031], [-11.672, -5.453, 24.1], [-2.657, -1.275, 24.028]]}}, {"contact_face": "(001)", "contact_strains_percent": [2.2, -3.0], "area_angstrom2": 113.9, "formula": "Cd52Ni34Se25Ta60Te31", "electron_barrier_eV": -0.3, "hole_barrier_eV": 1.4, "interface_energy_J_per_m2": 1.01, "k_mesh": [4, 2, 1], "largest_force_eV_per_angstrom": 0.107, "relaxation_settled": true, "thickest_mixed_layer_angstrom": 0.0, "contact_atoms": 94, "contact_atoms_over_3.6_angstrom_from_the_semiconductors": 58, "structure_from_the_learned_potential": {"lattice_angstrom": [[0.0, 6.324, 0.0], [-18.003, 0.0, 0.0], [2.668, -2.365, 42.152]], "species": ["Ni", "Ni", "Ni", "Ni", "Ni", "Ni", "Ta", "Ta", "Ta", "Ta", "Ta", "Ta", "Ta", "Ta", "Ta", "Ta", "Ta", "Ta", "Ni", "Ni", "Ni", "Ni", "Te", "Te", "Te", "Cd", "Te", "Te", "Te", "Cd", "Cd", "Cd", "Cd", "Se", "Cd", "Se", "Se", "Cd", "Se", "Cd", "Te", "Te", "Te", "Cd", "Cd", "Cd", "Te", "Cd", "Se", "Cd", "Se", "Cd", "Se", "Cd", "Se", "Cd", "Cd", "Te", "Cd", "Te", "Cd", "Te", "Cd", "Te", "Se", "Cd", "Se", "Cd", "Se", "Cd", "Se", "Cd", "Cd", "Te", "Cd", "Te", "Cd", "Te", "Cd", "Te", "Se", "Cd", "Se", "Cd", "Se", "Cd", "Se", "Cd", "Cd", "Te", "Cd", "Te", "Cd", "Te", "Cd", "Te", "Se", "Cd", "Se", "Cd", "Se", "Cd", "Se", "Cd", "Cd", "Cd", "Cd", "Cd", "Te", "Te", "Te", "Te", "Cd", "Se", "Se", "Cd", "Cd", "Se", "Se", "Cd", "Cd", "Cd", "Cd", "Te", "Cd", "Te", "Te", "Te", "Te", "Se", "Ni", "Ni", "Ni", "Ni", "Ni", "Ni", "Ta", "Ta", "Ta", "Ta", "Ta", "Ta", "Ta", "Ta", "Ta", "Ta", "Ta", "Ta", "Ni", "Ni", "Ni", "Ni", "Ni", "Ni", "Ta", "Ta", "Ta", "Ta", "Ta", "Ta", "Ta", "Ta", "Ta", "Ta", "Ta", "Ta", "Ni", "Ni", "Ni", "Ni", "Ni", "Ni", "Ta", "Ta", "Ta", "Ta", "Ta", "Ta", "Ta", "Ta", "Ta", "Ta", "Ta", "Ta", "Ni", "Ni", "Ni", "Ni", "Ni", "Ni", "Ta", "Ta", "Ta", "Ta", "Ta", "Ta", "Ta", "Ta", "Ta", "Ta", "Ta", "Ta"], "cartesian_positions_angstrom": [[-7.43, 3.053, -17.432], [-10.442, 6.178, -17.373], [-1.502, 3.025, -17.312], [-4.487, 6.208, -17.363], [-16.484, 6.22, -17.276], [-13.445, 3.018, -17.278], [-11.323, 1.982, -16.239], [-8.414, 0.859, -16.25], [-14.412, 0.869, -16.171], [-3.524, 4.071, -16.218], [-12.506, 5.143, -16.202], [-0.569, 5.169, -16.179], [-5.442, 2.005, -16.252], [-6.48, 5.194, -16.232], [-17.475, 2.09, -16.134], [-9.401, 4.086, -16.243], [-2.536, 0.88, -16.181], [-15.485, 4.126, -16.111], [-10.383, 6.122, -14.964], [-1.533, 2.98, -14.875], [-16.498, -0.016, -14.85], [-13.369, 2.965, -14.83], [-7.408, 2.934, -14.392], [-11.074, 3.862, -13.988], [-0.803, 0.696, -13.87], [-4.78, 5.754, -13.928], [-3.817, 2.388, -13.899], [-15.544, 2.122, -13.777], [-12.33, 0.816, -13.816], [-17.625, 4.23, -13.601], [-8.131, 5.972, -13.611], [-14.459, 5.182, -13.561], [-6.736, 3.388, -11.42], [-4.536, 4.951, -11.343], [-2.386, 3.372, -11.339], [-8.842, 5.018, -11.156], [-13.614, 4.68, -11.056], [-11.134, 3.621, -11.065], [0.025, 4.456, -10.997], [-15.703, 3.086, -10.85], [-6.69, 1.742, -9.138], [-11.206, 1.631, -9.106], [-2.307, 1.576, -9.154], [-0.117, 6.176, -8.923], [-4.558, 6.24, -8.973], [-13.428, 6.23, -8.881], [-15.781, 1.377, -8.755], [-8.877, 0.042, -8.852], [-13.464, 4.699, -6.717], [-15.769, 3.325, -6.683], [-8.988, 4.755, -6.755], [-11.213, 3.23, -6.755], [-4.494, 4.752, -6.774], [-6.732, 3.276, -6.745], [-0.059, 4.693, -6.72], [-2.294, 3.184, -6.799], [-13.502, 6.213, -4.5], [-15.753, 1.58, -4.5], [-9.002, 6.213, -4.5], [-11.252, 1.58, -4.5], [-4.501, 6.213, -4.5], [-6.751, 1.58, -4.5], [0.0, 6.213, -4.5], [-2.25, 1.58, -4.5], [-13.502, 4.744, -2.25], [-15.753, 3.273, -2.25], [-9.002, 4.744, -2.25], [-11.252, 3.273, -2.25], [-4.501, 4.744, -2.25], [-6.751, 3.273, -2.25], [0.0, 4.744, -2.25], [-2.25, 3.273, -2.25], [-13.502, 6.213, 0.0], [-15.753, 1.58, 0.0], [-9.002, 6.213, 0.0], [-11.252, 1.58, 0.0], [-4.501, 6.213, 0.0], [-6.751, 1.58, 0.0], [0.0, 6.213, 0.0], [-2.25, 1.58, 0.0], [-13.502, 4.744, 2.25], [-15.753, 3.273, 2.25], [-9.002, 4.744, 2.25], [-11.252, 3.273, 2.25], [-4.501, 4.744, 2.25], [-6.751, 3.273, 2.25], [0.0, 4.744, 2.25], [-2.25, 3.273, 2.25], [-13.502, 6.213, 4.5], [-15.753, 1.58, 4.5], [-9.002, 6.213, 4.5], [-11.252, 1.58, 4.5], [-4.501, 6.213, 4.5], [-6.751, 1.58, 4.5], [0.0, 6.213, 4.5], [-2.25, 1.58, 4.5], [-13.536, 4.728, 6.75], [-15.762, 3.202, 6.781], [-9.0, 4.733, 6.748], [-11.268, 3.293, 6.718], [-4.513, 4.699, 6.723], [-6.774, 3.228, 6.761], [0.032, 4.745, 6.752], [-2.216, 3.293, 6.717], [-4.455, -0.026, 8.823], [-13.6, 6.255, 8.919], [-9.01, 6.226, 8.952], [-17.928, 6.203, 8.972], [-11.29, 1.526, 8.942], [-2.182, 1.557, 8.953], [-6.749, 1.572, 9.078], [-15.776, 1.678, 9.169], [-11.408, 3.331, 10.994], [-9.068, 4.634, 11.111], [-4.389, 4.846, 11.099], [-2.257, 3.263, 11.111], [-6.667, 3.459, 11.138], [-0.058, 4.747, 11.23], [-13.491, 4.917, 11.247], [-15.72, 3.434, 11.429], [-9.826, 5.292, 13.563], [-0.697, 5.704, 13.638], [-12.885, 5.944, 13.695], [-14.959, 1.685, 13.703], [-3.75, 5.036, 13.692], [-2.451, 1.74, 13.847], [-5.842, 2.943, 13.995], [-11.481, 2.826, 14.014], [-7.047, 6.223, 14.054], [-15.975, 4.706, 14.396], [-13.79, 3.663, 15.008], [-4.732, 0.831, 14.97], [-16.726, 0.571, 15.096], [-7.842, 3.968, 15.092], [-1.825, 3.845, 15.081], [-10.886, 0.676, 15.118], [-11.762, 4.885, 16.29], [-15.874, 2.737, 16.33], [-0.763, 1.693, 16.317], [-2.721, 5.975, 16.302], [-5.72, 4.941, 16.321], [-8.836, 5.985, 16.368], [-6.915, 1.742, 16.356], [-3.813, 2.857, 16.334], [-17.795, 4.844, 16.37], [-12.849, 1.668, 16.405], [-9.801, 2.823, 16.388], [-14.697, 5.901, 16.428], [-4.792, 0.72, 17.418], [-13.791, 3.793, 17.476], [-16.778, 0.641, 17.506], [-7.793, 3.873, 17.496], [-1.786, 3.832, 17.493], [-10.816, 0.672, 17.532], [-12.834, 5.963, 18.759], [-6.844, 6.02, 18.703], [-0.837, 6.0, 18.734], [-14.741, 1.657, 18.754], [-8.754, 1.688, 18.761], [-2.73, 1.688, 18.692], [-11.752, 2.819, 18.752], [-5.736, 2.862, 18.696], [-17.735, 2.815, 18.74], [-15.834, 4.815, 18.75], [-9.863, 4.832, 18.761], [-3.832, 4.874, 18.687], [-13.793, 3.816, 19.96], [-7.795, 3.85, 19.929], [-1.788, 3.838, 19.916], [-16.785, 0.659, 19.951], [-10.804, 0.668, 19.97], [-4.789, 0.696, 19.882], [-15.837, 2.82, 21.174], [-9.851, 2.829, 21.176], [-3.835, 2.845, 21.111], [-17.734, 4.836, 21.156], [-11.753, 4.837, 21.192], [-5.74, 4.854, 21.11], [-14.742, 5.978, 21.187], [-8.746, 5.99, 21.165], [-2.736, 6.001, 21.115], [-0.835, 1.678, 21.147], [-12.847, 1.67, 21.196], [-6.846, 1.686, 21.119], [-16.79, 0.664, 22.385], [-10.797, 0.664, 22.406], [-4.785, 0.683, 22.302], [-1.792, 3.842, 22.341], [-13.801, 3.836, 22.41], [-7.793, 3.834, 22.351], [-0.846, 5.997, 23.554], [-12.848, 6.0, 23.634], [-6.814, 5.996, 23.541], [-2.742, 1.687, 23.545], [-14.749, 1.685, 23.624], [-8.73, 1.666, 23.578], [-17.752, 2.83, 23.568], [-11.758, 2.817, 23.62], [-5.724, 2.837, 23.511], [-3.842, 4.854, 23.528], [-15.852, 4.839, 23.625], [-9.847, 4.821, 23.592]]}, "structure_relaxed_in_r2scan": {"lattice_angstrom": [[0.0, 6.324, 0.0], [-18.003, 0.0, 0.0], [2.668, -2.351, 42.148]], "species": ["Ni", "Ni", "Ni", "Ni", "Ni", "Ni", "Ta", "Ta", "Ta", "Ta", "Ta", "Ta", "Ta", "Ta", "Ta", "Ta", "Ta", "Ta", "Ni", "Ni", "Ni", "Ni", "Te", "Te", "Te", "Cd", "Te", "Te", "Te", "Cd", "Cd", "Cd", "Cd", "Se", "Cd", "Se", "Se", "Cd", "Se", "Cd", "Te", "Te", "Te", "Cd", "Cd", "Cd", "Te", "Cd", "Se", "Cd", "Se", "Cd", "Se", "Cd", "Se", "Cd", "Cd", "Te", "Cd", "Te", "Cd", "Te", "Cd", "Te", "Se", "Cd", "Se", "Cd", "Se", "Cd", "Se", "Cd", "Cd", "Te", "Cd", "Te", "Cd", "Te", "Cd", "Te", "Se", "Cd", "Se", "Cd", "Se", "Cd", "Se", "Cd", "Cd", "Te", "Cd", "Te", "Cd", "Te", "Cd", "Te", "Se", "Cd", "Se", "Cd", "Se", "Cd", "Se", "Cd", "Cd", "Cd", "Cd", "Cd", "Te", "Te", "Te", "Te", "Cd", "Se", "Se", "Cd", "Cd", "Se", "Se", "Cd", "Cd", "Cd", "Cd", "Te", "Cd", "Te", "Te", "Te", "Te", "Se", "Ni", "Ni", "Ni", "Ni", "Ni", "Ni", "Ta", "Ta", "Ta", "Ta", "Ta", "Ta", "Ta", "Ta", "Ta", "Ta", "Ta", "Ta", "Ni", "Ni", "Ni", "Ni", "Ni", "Ni", "Ta", "Ta", "Ta", "Ta", "Ta", "Ta", "Ta", "Ta", "Ta", "Ta", "Ta", "Ta", "Ni", "Ni", "Ni", "Ni", "Ni", "Ni", "Ta", "Ta", "Ta", "Ta", "Ta", "Ta", "Ta", "Ta", "Ta", "Ta", "Ta", "Ta", "Ni", "Ni", "Ni", "Ni", "Ni", "Ni", "Ta", "Ta", "Ta", "Ta", "Ta", "Ta", "Ta", "Ta", "Ta", "Ta", "Ta", "Ta"], "cartesian_positions_angstrom": [[-7.42, 3.009, -17.464], [-10.43, 6.157, -17.387], [-1.527, 3.009, -17.336], [-4.499, 6.182, -17.383], [-16.498, 6.21, -17.3], [-13.447, 3.009, -17.321], [-11.3, 2.011, -16.24], [-8.397, 0.829, -16.249], [-14.393, 0.864, -16.171], [-3.55, 4.052, -16.229], [-12.5, 5.156, -16.21], [-0.589, 5.172, -16.155], [-5.449, 1.969, -16.218], [-6.487, 5.152, -16.215], [-17.47, 2.066, -16.135], [-9.347, 4.057, -16.183], [-2.567, 0.876, -16.162], [-15.514, 4.105, -16.096], [-10.402, 6.132, -14.981], [-1.53, 2.994, -14.902], [-16.502, -0.021, -14.866], [-13.369, 2.959, -14.88], [-7.408, 2.881, -14.329], [-11.083, 3.88, -13.991], [-0.806, 0.688, -13.876], [-4.844, 5.793, -13.943], [-3.804, 2.386, -13.887], [-15.55, 2.123, -13.79], [-12.349, 0.832, -13.837], [-17.648, 4.229, -13.606], [-8.115, 5.922, -13.645], [-14.508, 5.166, -13.57], [-6.694, 3.376, -11.454], [-4.515, 4.967, -11.303], [-2.361, 3.412, -11.387], [-8.809, 5.011, -11.129], [-13.604, 4.667, -11.036], [-11.109, 3.653, -11.084], [0.038, 4.445, -10.945], [-15.695, 3.068, -10.883], [-6.672, 1.744, -9.113], [-11.208, 1.63, -9.107], [-2.293, 1.582, -9.158], [-0.119, 6.167, -8.93], [-4.542, 6.232, -8.966], [-13.426, 6.208, -8.889], [-15.774, 1.368, -8.754], [-8.87, 0.045, -8.864], [-13.459, 4.696, -6.689], [-15.765, 3.326, -6.719], [-8.987, 4.76, -6.734], [-11.209, 3.231, -6.784], [-4.479, 4.751, -6.74], [-6.726, 3.294, -6.765], [-0.052, 4.695, -6.691], [-2.28, 3.185, -6.83], [-13.502, 6.213, -4.5], [-15.753, 1.58, -4.5], [-9.002, 6.213, -4.5], [-11.252, 1.58, -4.5], [-4.501, 6.213, -4.5], [-6.751, 1.58, -4.5], [0.0, 6.213, -4.5], [-2.25, 1.58, -4.5], [-13.502, 4.744, -2.25], [-15.753, 3.273, -2.25], [-9.002, 4.744, -2.25], [-11.252, 3.273, -2.25], [-4.501, 4.744, -2.25], [-6.751, 3.273, -2.25], [0.0, 4.744, -2.25], [-2.25, 3.273, -2.25], [-13.502, 6.213, 0.0], [-15.753, 1.58, 0.0], [-9.002, 6.213, 0.0], [-11.252, 1.58, 0.0], [-4.501, 6.213, 0.0], [-6.751, 1.58, 0.0], [0.0, 6.213, 0.0], [-2.25, 1.58, 0.0], [-13.502, 4.744, 2.25], [-15.753, 3.273, 2.25], [-9.002, 4.744, 2.25], [-11.252, 3.273, 2.25], [-4.501, 4.744, 2.25], [-6.751, 3.273, 2.25], [0.0, 4.744, 2.25], [-2.25, 3.273, 2.25], [-13.502, 6.213, 4.5], [-15.753, 1.58, 4.5], [-9.002, 6.213, 4.5], [-11.252, 1.58, 4.5], [-4.501, 6.213, 4.5], [-6.751, 1.58, 4.5], [0.0, 6.213, 4.5], [-2.25, 1.58, 4.5], [-13.529, 4.724, 6.719], [-15.763, 3.217, 6.796], [-8.998, 4.732, 6.727], [-11.261, 3.29, 6.751], [-4.516, 4.703, 6.697], [-6.773, 3.23, 6.79], [0.028, 4.745, 6.721], [-2.223, 3.303, 6.741], [-4.457, -0.046, 8.842], [-13.612, 6.247, 8.911], [-9.009, 6.205, 8.97], [-17.928, 6.205, 8.962], [-11.29, 1.516, 8.946], [-2.189, 1.561, 8.945], [-6.753, 1.564, 9.074], [-15.777, 1.686, 9.144], [-11.424, 3.337, 11.018], [-9.079, 4.624, 11.105], [-4.408, 4.826, 11.066], [-2.253, 3.266, 11.148], [-6.685, 3.455, 11.168], [-0.065, 4.772, 11.196], [-13.504, 4.922, 11.205], [-15.749, 3.448, 11.468], [-9.85, 5.252, 13.622], [-0.699, 5.721, 13.672], [-12.9, 5.937, 13.714], [-14.983, 1.704, 13.664], [-3.734, 5.064, 13.699], [-2.435, 1.776, 13.814], [-5.834, 2.914, 13.98], [-11.508, 2.8, 13.99], [-7.071, 6.207, 14.046], [-15.988, 4.716, 14.407], [-13.794, 3.642, 15.044], [-4.756, 0.812, 14.997], [-16.685, 0.584, 15.122], [-7.791, 3.957, 15.105], [-1.828, 3.848, 15.092], [-10.899, 0.682, 15.13], [-11.744, 4.878, 16.291], [-15.881, 2.731, 16.319], [-0.754, 1.707, 16.282], [-2.669, 5.985, 16.299], [-5.7, 4.932, 16.312], [-8.836, 5.989, 16.358], [-6.912, 1.72, 16.343], [-3.811, 2.83, 16.313], [-17.795, 4.847, 16.351], [-12.859, 1.669, 16.411], [-9.802, 2.832, 16.34], [-14.669, 5.881, 16.438], [-4.794, 0.722, 17.448], [-13.799, 3.774, 17.529], [-16.768, 0.619, 17.529], [-7.78, 3.878, 17.507], [-1.78, 3.821, 17.503], [-10.811, 0.689, 17.547], [-12.847, 5.949, 18.752], [-6.856, 6.002, 18.689], [-0.844, 5.978, 18.726], [-14.737, 1.655, 18.753], [-8.749, 1.711, 18.731], [-2.721, 1.691, 18.672], [-11.734, 2.823, 18.747], [-5.73, 2.839, 18.685], [-17.733, 2.792, 18.719], [-15.85, 4.816, 18.756], [-9.865, 4.858, 18.739], [-3.84, 4.885, 18.667], [-13.791, 3.812, 19.969], [-7.792, 3.847, 19.925], [-1.789, 3.832, 19.914], [-16.781, 0.656, 19.954], [-10.804, 0.673, 19.968], [-4.787, 0.683, 19.876], [-15.851, 2.814, 21.182], [-9.86, 2.829, 21.17], [-3.838, 2.831, 21.105], [-17.73, 4.834, 21.149], [-11.745, 4.846, 21.196], [-5.732, 4.841, 21.103], [-14.733, 5.976, 21.192], [-8.735, 5.99, 21.151], [-2.729, 5.997, 21.111], [-0.842, 1.678, 21.142], [-12.856, 1.673, 21.198], [-6.853, 1.687, 21.114], [-16.792, 0.664, 22.384], [-10.792, 0.677, 22.4], [-4.788, 0.667, 22.283], [-1.79, 3.834, 22.334], [-13.803, 3.833, 22.412], [-7.787, 3.834, 22.347], [-0.861, 5.981, 23.559], [-12.859, 5.99, 23.644], [-6.824, 5.976, 23.548], [-2.743, 1.681, 23.54], [-14.749, 1.694, 23.647], [-8.713, 1.682, 23.578], [-17.748, 2.812, 23.571], [-11.751, 2.815, 23.635], [-5.717, 2.801, 23.524], [-3.844, 4.85, 23.521], [-15.872, 4.848, 23.637], [-9.842, 4.858, 23.593]]}}, {"contact_face": "(110)", "contact_strains_percent": [4.5, 2.9], "area_angstrom2": 113.9, "formula": "Cd46Ni40Se27Ta69Te25", "electron_barrier_eV": -0.34, "hole_barrier_eV": 1.44, "interface_energy_J_per_m2": 1.11, "rough_electron_barriers_at_the_semiconductors_upper_and_lower_faces_from_the_field_in_its_middle_eV": [-0.49, -0.19], "k_mesh": [4, 2, 1], "largest_force_eV_per_angstrom": 0.043, "relaxation_settled": true, "thickest_mixed_layer_angstrom": 0.0, "contact_atoms": 109, "contact_atoms_over_3.6_angstrom_from_the_semiconductors": 68, "structure_from_the_learned_potential": {"lattice_angstrom": [[-9.002, 0.0, 0.0], [-4.501, -12.648, 0.0], [-5.95, -6.034, 41.943]], "species": ["Ta", "Ta", "Ta", "Ta", "Ta", "Ta", "Ta", "Ta", "Ta", "Ta", "Ta", "Ta", "Ta", "Ta", "Ta", "Ni", "Ni", "Ni", "Ni", "Ni", "Ni", "Ni", "Ni", "Ni", "Ni", "Ta", "Ta", "Ta", "Ta", "Cd", "Se", "Se", "Te", "Cd", "Te", "Te", "Cd", "Cd", "Te", "Se", "Se", "Cd", "Cd", "Se", "Cd", "Se", "Cd", "Te", "Te", "Cd", "Te", "Cd", "Te", "Cd", "Cd", "Se", "Cd", "Se", "Cd", "Se", "Cd", "Se", "Cd", "Cd", "Te", "Cd", "Te", "Cd", "Te", "Cd", "Te", "Se", "Cd", "Se", "Cd", "Se", "Cd", "Se", "Cd", "Cd", "Te", "Cd", "Te", "Cd", "Te", "Cd", "Te", "Se", "Cd", "Se", "Cd", "Se", "Cd", "Se", "Cd", "Cd", "Te", "Cd", "Te", "Cd", "Te", "Cd", "Te", "Se", "Cd", "Se", "Cd", "Se", "Cd", "Se", "Cd", "Cd", "Cd", "Cd", "Te", "Te", "Cd", "Te", "Te", "Cd", "Se", "Se", "Te", "Cd", "Se", "Se", "Se", "Ta", "Ta", "Ta", "Ta", "Ta", "Ni", "Ni", "Ni", "Ni", "Ni", "Ni", "Ni", "Ni", "Ni", "Ni", "Ta", "Ta", "Ta", "Ta", "Ta", "Ta", "Ta", "Ta", "Ta", "Ta", "Ta", "Ta", "Ta", "Ta", "Ta", "Ta", "Ta", "Ta", "Ta", "Ta", "Ni", "Ni", "Ni", "Ni", "Ni", "Ni", "Ni", "Ni", "Ni", "Ni", "Ta", "Ta", "Ta", "Ta", "Ta", "Ta", "Ta", "Ta", "Ta", "Ta", "Ta", "Ta", "Ta", "Ta", "Ta", "Ta", "Ta", "Ta", "Ta", "Ta", "Ni", "Ni", "Ni", "Ni", "Ni", "Ni", "Ni", "Ni", "Ni", "Ni", "Ta", "Ta", "Ta", "Ta", "Ta"], "cartesian_positions_angstrom": [[-4.176, -11.419, -18.06], [-7.066, -6.354, -18.064], [-4.206, -6.371, -18.063], [-2.567, -3.85, -18.051], [-4.18, -1.307, -18.039], [-8.685, -8.944, -18.04], [-7.109, -1.338, -18.016], [-7.04, -11.446, -18.018], [-8.708, -3.844, -18.015], [-11.547, -8.908, -18.015], [-5.595, -8.91, -16.825], [-10.12, -6.372, -16.812], [-5.607, -3.836, -16.783], [-1.107, -1.354, -16.764], [-10.08, -11.368, -16.734], [-7.816, -7.66, -15.958], [-7.88, -5.121, -15.92], [-3.322, -5.14, -15.889], [-7.845, -10.17, -15.87], [-3.447, -2.632, -15.852], [-12.357, -12.647, -15.842], [-3.46, -7.632, -15.85], [-12.432, -10.13, -15.839], [-3.364, -0.059, -15.842], [-7.891, -2.598, -15.802], [-5.562, -11.464, -15.386], [-5.674, -6.307, -15.396], [-10.023, -8.864, -15.357], [-10.166, -3.892, -15.295], [-5.641, -1.285, -15.218], [-4.66, -4.115, -14.273], [-2.109, -1.569, -14.271], [-11.056, -6.501, -14.035], [-5.018, -8.798, -13.89], [-11.256, -10.966, -13.782], [-8.005, -4.132, -13.547], [-8.395, -0.989, -13.545], [-7.866, -7.245, -13.426], [-7.441, -10.799, -13.414], [-4.645, -1.368, -11.478], [-4.486, -7.915, -11.314], [-11.209, -9.282, -11.242], [-2.378, -2.605, -11.144], [-8.923, -7.883, -11.069], [-6.69, -2.929, -11.069], [-8.979, -1.458, -11.034], [-6.684, -9.363, -10.916], [-2.278, -4.655, -9.181], [-11.185, -11.012, -9.036], [-4.573, -0.233, -9.076], [-6.706, -4.766, -9.009], [-4.45, -6.446, -9.002], [-6.809, -11.179, -8.869], [-9.027, -6.316, -8.91], [-13.433, -12.621, -8.782], [-9.018, -7.872, -6.747], [-11.24, -9.38, -6.734], [-4.497, -7.91, -6.774], [-6.776, -9.352, -6.715], [-4.5, -1.589, -6.771], [-6.724, -3.068, -6.735], [-8.998, -1.634, -6.713], [-2.274, -3.106, -6.786], [-9.002, -6.435, -4.5], [-11.252, -11.068, -4.5], [-4.501, -6.435, -4.5], [-6.751, -11.068, -4.5], [-4.501, -0.111, -4.5], [-6.751, -4.744, -4.5], [-9.002, -0.111, -4.5], [-2.25, -4.744, -4.5], [-9.002, -7.905, -2.25], [-11.252, -9.375, -2.25], [-4.501, -7.905, -2.25], [-6.751, -9.375, -2.25], [-4.501, -1.581, -2.25], [-6.751, -3.051, -2.25], [-9.002, -1.581, -2.25], [-2.25, -3.051, -2.25], [-9.002, -6.435, 0.0], [-11.252, -11.068, 0.0], [-4.501, -6.435, 0.0], [-6.751, -11.068, 0.0], [-4.501, -0.111, 0.0], [-6.751, -4.744, 0.0], [-9.002, -0.111, 0.0], [-2.25, -4.744, 0.0], [-9.002, -7.905, 2.25], [-11.252, -9.375, 2.25], [-4.501, -7.905, 2.25], [-6.751, -9.375, 2.25], [-4.501, -1.581, 2.25], [-6.751, -3.051, 2.25], [-9.002, -1.581, 2.25], [-2.25, -3.051, 2.25], [-9.002, -6.435, 4.5], [-11.252, -11.068, 4.5], [-4.501, -6.435, 4.5], [-6.751, -11.068, 4.5], [-4.501, -0.111, 4.5], [-6.751, -4.744, 4.5], [-9.002, -0.111, 4.5], [-2.25, -4.744, 4.5], [-8.98, -7.988, 6.704], [-11.243, -9.408, 6.747], [-4.522, -7.999, 6.666], [-6.73, -9.482, 6.798], [-4.486, -1.662, 6.678], [-6.843, -3.081, 6.827], [-9.003, -1.483, 6.855], [-2.174, -2.965, 6.652], [-8.5, -12.423, 8.4], [-4.942, -6.298, 8.588], [-9.145, -6.249, 8.643], [-2.549, -4.822, 8.744], [-11.021, -11.301, 8.857], [-9.007, -0.201, 9.255], [-6.477, -10.765, 9.329], [-7.019, -4.582, 9.292], [-9.813, -10.072, 11.029], [-9.683, -7.29, 11.163], [-9.55, -2.083, 11.204], [-6.028, -7.382, 11.405], [-3.223, -4.736, 11.406], [-6.151, -2.175, 11.758], [-3.653, -10.072, 11.763], [-7.935, -12.522, 11.812], [-7.03, -4.766, 12.597], [-7.059, -9.979, 12.658], [-11.629, -12.418, 12.786], [-2.532, -2.206, 12.835], [-2.611, -7.38, 12.844], [-9.232, -8.642, 13.202], [-9.284, -6.079, 13.208], [-9.293, -3.545, 13.235], [-4.758, -3.528, 13.25], [-4.79, -6.06, 13.251], [-9.335, -11.202, 13.3], [-4.836, -8.639, 13.302], [-9.26, -1.02, 13.333], [-4.824, -1.03, 13.355], [-4.889, -11.151, 13.379], [-7.065, -7.337, 14.155], [-11.494, -9.876, 14.218], [-2.567, -4.814, 14.208], [-7.064, -2.325, 14.238], [-7.012, -12.407, 14.29], [-8.512, -4.839, 15.343], [-8.52, -9.848, 15.413], [-5.648, -4.825, 15.413], [-10.133, -7.347, 15.421], [-13.012, -12.436, 15.475], [-1.131, -2.318, 15.475], [-5.663, -9.867, 15.478], [-10.155, -12.411, 15.492], [-4.013, -7.355, 15.489], [-4.003, -2.3, 15.512], [-7.063, -12.408, 16.946], [-11.555, -9.874, 16.892], [-7.075, -7.342, 16.839], [-2.561, -4.829, 16.871], [-7.07, -2.3, 16.903], [-9.312, -11.138, 17.584], [-4.821, -8.61, 17.582], [-9.311, -6.086, 17.55], [-4.829, -3.57, 17.586], [-9.319, -1.035, 17.598], [-4.818, -1.029, 17.596], [-4.819, -11.137, 17.592], [-9.316, -8.606, 17.57], [-4.829, -6.084, 17.574], [-9.306, -3.572, 17.57], [-11.572, -12.406, 18.32], [-7.077, -9.858, 18.313], [-11.559, -7.342, 18.312], [-7.077, -4.836, 18.297], [-2.561, -2.315, 18.327], [-5.654, -2.304, 19.686], [-5.649, -12.412, 19.692], [-10.153, -9.87, 19.681], [-5.655, -7.347, 19.687], [-10.151, -4.833, 19.678], [-8.485, -12.409, 19.687], [-3.982, -9.871, 19.686], [-8.49, -7.344, 19.68], [-3.979, -4.832, 19.686], [-8.488, -2.307, 19.686], [-2.566, -2.304, 21.068], [-11.571, -12.407, 21.054], [-7.072, -9.865, 21.057], [-11.57, -7.339, 21.063], [-7.072, -4.833, 21.058], [-4.813, -1.03, 21.778], [-4.827, -11.133, 21.781], [-9.329, -8.605, 21.789], [-4.81, -6.089, 21.798], [-9.314, -3.568, 21.786], [-4.81, -3.562, 21.785], [-9.322, -1.032, 21.783], [-9.322, -11.14, 21.774], [-4.818, -8.609, 21.791], [-9.321, -6.088, 21.795], [-7.059, -2.302, 22.479], [-7.072, -12.406, 22.47], [-11.572, -9.883, 22.492], [-7.067, -7.356, 22.501], [-2.56, -4.81, 22.54]]}, "structure_relaxed_in_r2scan": {"lattice_angstrom": [[-9.002, 0.0, 0.0], [-4.501, -12.648, 0.0], [-5.937, -6.038, 42.0]], "species": ["Ta", "Ta", "Ta", "Ta", "Ta", "Ta", "Ta", "Ta", "Ta", "Ta", "Ta", "Ta", "Ta", "Ta", "Ta", "Ni", "Ni", "Ni", "Ni", "Ni", "Ni", "Ni", "Ni", "Ni", "Ni", "Ta", "Ta", "Ta", "Ta", "Cd", "Se", "Se", "Te", "Cd", "Te", "Te", "Cd", "Cd", "Te", "Se", "Se", "Cd", "Cd", "Se", "Cd", "Se", "Cd", "Te", "Te", "Cd", "Te", "Cd", "Te", "Cd", "Cd", "Se", "Cd", "Se", "Cd", "Se", "Cd", "Se", "Cd", "Cd", "Te", "Cd", "Te", "Cd", "Te", "Cd", "Te", "Se", "Cd", "Se", "Cd", "Se", "Cd", "Se", "Cd", "Cd", "Te", "Cd", "Te", "Cd", "Te", "Cd", "Te", "Se", "Cd", "Se", "Cd", "Se", "Cd", "Se", "Cd", "Cd", "Te", "Cd", "Te", "Cd", "Te", "Cd", "Te", "Se", "Cd", "Se", "Cd", "Se", "Cd", "Se", "Cd", "Cd", "Cd", "Cd", "Te", "Te", "Cd", "Te", "Te", "Cd", "Se", "Se", "Te", "Cd", "Se", "Se", "Se", "Ta", "Ta", "Ta", "Ta", "Ta", "Ni", "Ni", "Ni", "Ni", "Ni", "Ni", "Ni", "Ni", "Ni", "Ni", "Ta", "Ta", "Ta", "Ta", "Ta", "Ta", "Ta", "Ta", "Ta", "Ta", "Ta", "Ta", "Ta", "Ta", "Ta", "Ta", "Ta", "Ta", "Ta", "Ta", "Ni", "Ni", "Ni", "Ni", "Ni", "Ni", "Ni", "Ni", "Ni", "Ni", "Ta", "Ta", "Ta", "Ta", "Ta", "Ta", "Ta", "Ta", "Ta", "Ta", "Ta", "Ta", "Ta", "Ta", "Ta", "Ta", "Ta", "Ta", "Ta", "Ta", "Ni", "Ni", "Ni", "Ni", "Ni", "Ni", "Ni", "Ni", "Ni", "Ni", "Ta", "Ta", "Ta", "Ta", "Ta"], "cartesian_positions_angstrom": [[-4.189, -11.44, -18.051], [-7.051, -6.36, -18.084], [-4.194, -6.374, -18.078], [-2.578, -3.834, -18.021], [-4.182, -1.312, -18.011], [-8.702, -8.937, -18.055], [-7.126, -1.356, -18.002], [-7.042, -11.439, -18.02], [-8.733, -3.859, -18.014], [-11.55, -8.934, -18.029], [-5.622, -8.904, -16.816], [-10.118, -6.364, -16.799], [-5.629, -3.835, -16.756], [-1.127, -1.398, -16.705], [-10.095, -11.343, -16.714], [-7.813, -7.656, -15.974], [-7.884, -5.132, -15.925], [-3.338, -5.17, -15.931], [-7.857, -10.151, -15.871], [-3.464, -2.62, -15.858], [-12.377, -12.663, -15.893], [-3.45, -7.651, -15.896], [-12.436, -10.136, -15.845], [-3.354, -0.027, -15.863], [-7.896, -2.639, -15.809], [-5.551, -11.457, -15.405], [-5.656, -6.313, -15.412], [-10.051, -8.876, -15.365], [-10.192, -3.899, -15.267], [-5.653, -1.262, -15.258], [-4.681, -4.084, -14.28], [-2.15, -1.659, -14.187], [-11.056, -6.508, -14.032], [-4.944, -8.819, -13.912], [-11.244, -11.02, -13.776], [-7.998, -4.153, -13.533], [-8.439, -1.055, -13.62], [-7.888, -7.262, -13.457], [-7.416, -10.821, -13.409], [-4.661, -1.384, -11.386], [-4.501, -7.965, -11.282], [-11.192, -9.303, -11.324], [-2.36, -2.577, -11.186], [-8.911, -7.916, -11.053], [-6.718, -2.959, -11.086], [-8.966, -1.458, -11.031], [-6.693, -9.425, -10.956], [-2.274, -4.66, -9.204], [-11.193, -11.001, -9.039], [-4.59, -0.231, -9.02], [-6.703, -4.791, -8.996], [-4.436, -6.468, -9.023], [-6.809, -11.191, -8.845], [-9.034, -6.339, -8.929], [-13.429, -12.637, -8.798], [-9.016, -7.873, -6.731], [-11.241, -9.37, -6.754], [-4.492, -7.903, -6.755], [-6.768, -9.335, -6.733], [-4.496, -1.61, -6.725], [-6.73, -3.065, -6.758], [-8.996, -1.636, -6.7], [-2.262, -3.112, -6.82], [-9.002, -6.435, -4.5], [-11.252, -11.068, -4.5], [-4.501, -6.435, -4.5], [-6.751, -11.068, -4.5], [-4.501, -0.111, -4.5], [-6.751, -4.744, -4.5], [-9.002, -0.111, -4.5], [-2.25, -4.744, -4.5], [-9.002, -7.905, -2.25], [-11.252, -9.375, -2.25], [-4.501, -7.905, -2.25], [-6.751, -9.375, -2.25], [-4.501, -1.581, -2.25], [-6.751, -3.051, -2.25], [-9.002, -1.581, -2.25], [-2.25, -3.051, -2.25], [-9.002, -6.435, 0.0], [-11.252, -11.068, 0.0], [-4.501, -6.435, 0.0], [-6.751, -11.068, 0.0], [-4.501, -0.111, 0.0], [-6.751, -4.744, 0.0], [-9.002, -0.111, 0.0], [-2.25, -4.744, 0.0], [-9.002, -7.905, 2.25], [-11.252, -9.375, 2.25], [-4.501, -7.905, 2.25], [-6.751, -9.375, 2.25], [-4.501, -1.581, 2.25], [-6.751, -3.051, 2.25], [-9.002, -1.581, 2.25], [-2.25, -3.051, 2.25], [-9.002, -6.435, 4.5], [-11.252, -11.068, 4.5], [-4.501, -6.435, 4.5], [-6.751, -11.068, 4.5], [-4.501, -0.111, 4.5], [-6.751, -4.744, 4.5], [-9.002, -0.111, 4.5], [-2.25, -4.744, 4.5], [-9.008, -7.983, 6.674], [-11.247, -9.436, 6.796], [-4.512, -8.002, 6.642], [-6.744, -9.44, 6.776], [-4.508, -1.675, 6.644], [-6.864, -3.082, 6.84], [-9.01, -1.481, 6.805], [-2.18, -2.949, 6.653], [-8.568, -12.426, 8.362], [-4.978, -6.245, 8.512], [-9.207, -6.265, 8.65], [-2.591, -4.793, 8.742], [-11.081, -11.347, 8.87], [-9.11, -0.198, 9.239], [-6.561, -10.751, 9.238], [-7.067, -4.588, 9.247], [-9.934, -10.049, 11.107], [-9.698, -7.31, 11.129], [-9.543, -2.026, 11.195], [-6.043, -7.362, 11.444], [-3.21, -4.721, 11.427], [-6.167, -2.216, 11.752], [-3.772, -10.164, 11.718], [-7.896, -12.459, 11.828], [-6.97, -4.766, 12.626], [-7.048, -9.966, 12.694], [-11.628, -12.45, 12.789], [-2.545, -2.182, 12.837], [-2.608, -7.362, 12.851], [-9.239, -8.641, 13.278], [-9.281, -6.095, 13.251], [-9.289, -3.567, 13.277], [-4.733, -3.553, 13.31], [-4.75, -6.027, 13.288], [-9.335, -11.188, 13.327], [-4.786, -8.662, 13.322], [-9.252, -1.063, 13.408], [-4.833, -1.042, 13.381], [-4.899, -11.212, 13.436], [-7.04, -7.353, 14.144], [-11.506, -9.894, 14.171], [-2.517, -4.802, 14.2], [-7.04, -2.326, 14.243], [-7.034, -12.431, 14.3], [-8.468, -4.843, 15.375], [-8.496, -9.862, 15.433], [-5.631, -4.826, 15.442], [-10.137, -7.351, 15.435], [-12.986, -12.44, 15.516], [-1.118, -2.33, 15.5], [-5.647, -9.875, 15.48], [-10.134, -12.421, 15.505], [-3.992, -7.361, 15.488], [-3.976, -2.298, 15.526], [-7.054, -12.422, 16.968], [-11.541, -9.87, 16.88], [-7.059, -7.352, 16.842], [-2.558, -4.834, 16.89], [-7.058, -2.32, 16.923], [-9.306, -11.138, 17.604], [-4.804, -8.619, 17.6], [-9.301, -6.094, 17.575], [-4.808, -3.581, 17.614], [-9.308, -1.048, 17.63], [-4.809, -1.036, 17.625], [-4.808, -11.141, 17.612], [-9.306, -8.607, 17.588], [-4.81, -6.094, 17.596], [-9.299, -3.588, 17.598], [-11.559, -12.405, 18.357], [-7.063, -9.856, 18.351], [-11.551, -7.349, 18.359], [-7.061, -4.853, 18.344], [-2.55, -2.331, 18.382], [-5.637, -2.311, 19.724], [-5.63, -12.407, 19.726], [-10.131, -9.859, 19.712], [-5.635, -7.361, 19.723], [-10.134, -4.848, 19.712], [-8.486, -12.401, 19.721], [-3.971, -9.876, 19.718], [-8.485, -7.352, 19.719], [-3.981, -4.851, 19.728], [-8.488, -2.321, 19.726], [-2.566, -2.322, 21.105], [-11.555, -12.41, 21.076], [-7.072, -9.865, 21.083], [-11.556, -7.351, 21.095], [-7.064, -4.86, 21.086], [-4.809, -1.04, 21.828], [-4.824, -11.137, 21.826], [-9.319, -8.608, 21.858], [-4.805, -6.106, 21.854], [-9.305, -3.58, 21.835], [-4.812, -3.579, 21.831], [-9.313, -1.037, 21.823], [-9.306, -11.135, 21.829], [-4.814, -8.626, 21.847], [-9.315, -6.094, 21.858], [-7.06, -2.313, 22.516], [-7.065, -12.413, 22.52], [-11.57, -9.879, 22.546], [-7.058, -7.37, 22.586], [-2.562, -4.834, 22.598]]}}], "notes_on_the_results": {"notes": ["in cells 1, 2 and 4 the two interfaces together are rich in the semiconductor's anions, as the search could choose among a face's endings and add atoms; a real contact with fewer to draw on could have another barrier", "at electron barriers under 0.14 eV the Fermi level is inside r²SCAN's own conduction band, whose electrons may hold the barrier up", "the search could add or remove atoms at the chemical potentials given, as if from a reservoir, and the interface energy includes what that gained; had the two crystals been their only source, with pure elements left over or the alloy's proportions shifted, the same cells would give 1.38 J/m², or less if those elements reacted in turn"]}, "run_times": ["structure search with the learned potential PET-MAD, 6 runs (188 to 207 atoms): 949 to 1,336 s each on 16 vCPUs (AMD EPYC).", "r²SCAN relaxation in our DFT code, 4 runs (193 to 207 atoms): 450 to 994 s each on 60 vCPUs (AMD EPYC, Intel Xeon).", "r²SCAN single point in our DFT code (193 atoms): 849 s on 60 vCPUs (AMD EPYC).", "r²SCAN single point in our DFT code, 3 runs (200 to 207 atoms): 321 to 438 s each on 60 vCPUs (Intel Xeon)."]}